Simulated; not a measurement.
{"formula": "Ti4MoCo5", "space_group": "P4/mmm", "property": "magnetic ground state among collinear orders", "method": {"name": "r²SCAN", "program": "dft", "known_error": "On metals of V to Ni other than oxides and halides in our tests, it told rightly whether a magnet has a net moment or is an antiferromagnet in 82 of 96, made strong magnets' net moments 14% too large on average, and gave moments to 13 of 22 that have no magnetic order. Its competing phases and elements may have used any of our builds. Put on one zero, their energies agreed within 0.13 meV per atom in nine of ten, but about one magnetic run in fifty ended in another state."}, "notes": ["The moments are spins alone, and a site's is that within a sphere whose radius is about 0.4 of its atom's shortest bond.", "A label such as Ti1 counts that element's sites, in the structure's order.", "The polarisation is averaged over about 0.1 eV.", "Moments that are too large can reverse the polarisation's sign, as they do in iron.", "r²SCAN puts the magnetic metals Cr, Fe and Co too low in energy beside many of their compounds, so one that has been made can seem unstable, most of all where that element is among its competing phases.", "In our tests r²SCAN made most magnetic metals' net moments too large, a few by over half. A weak moment can be several times too large, and even a large one may not be real."], "caution": "Some of these results are doubtful; see the notes after them.", "structure": {"cell": {"a": 2.996, "c": 14.894}, "sites": [["Ti", "2g", 0, 0, 0.2001], ["Ti", "2g", 0, 0, 0.3999], ["Mo", "1a", 0, 0, 0], ["Co", "1d", 0.5, 0.5, 0.5], ["Co", "2h", 0.5, 0.5, 0.1006], ["Co", "2h", 0.5, 0.5, 0.299]], "relaxed_in": "r²SCAN", "starting_structure": "a calculated one from the Alexandria database"}, "values": {"magnetic_order": "ferromagnetic", "kind_of_order_is_decided_in_this_method": true, "net_moment_μB_per_formula_unit": 6.18, "magnetisation_T": 0.54, "site_moments_μB": {"Ti1": -0.21, "Ti2": -0.28, "Mo": 0.53, "Co1": 1.43, "Co2": 1.66, "Co3": 1.4}, "spin_polarisation_at_fermi_level_percent": 55, "list_of_orders": [{"order": "parallel spins", "energy_meV_per_magnetic_atom": 0}, {"order": "spins opposed in all of the Co2–Co3 pairs at 2.96 Å, none of the Co1–Co3 pairs at 2.99 Å, none of the Co1–Co1 pairs at 3.00 Å and none of the Co2–Co2 pairs at 3.00 Å", "energy_meV_per_magnetic_atom": 14.4}, {"order": "spins opposed in none of the Co2–Co3 pairs at 2.96 Å, none of the Co1–Co3 pairs at 2.99 Å, none of the Co1–Co1 pairs at 3.00 Å and 1/5 of the Co2–Co2 pairs at 3.00 Å", "energy_meV_per_magnetic_atom": 33}]}, "ground_state": {"method": "r²SCAN", "program": "dft", "energy_above_hull_meV_per_atom": 32}, "notes_on_the_results": {"notes": ["By their coarse meshes of k-points, the list's energies can be several meV off.", "The opposed moments on Ti are too small to count in the order's name, and over 0.5 μB they would make it ferrimagnetic.", "This is the lowest state found from 28 collinear starts. The list's distances and energies, per Co, are from rougher runs with fewer k-points, on the structure relaxed from parallel spins. With the two compared states relaxed and with the full k-points, the best other state lies 12.3 meV per Co higher. The list leaves out further states, from +41 up."]}}